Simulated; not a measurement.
{"material": "amorphous Y₂O₃", "defect": "N in place of O", "method": "These results are calculated by density functional theory, in the hybrid HSE06 unless a key names another functional. The film is modelled by 6 periodic cells, with no surface, which were chosen from 12 for a low energy and a wide gap. First the learned potential PET-MAD-S 1.6 quenched them from the melt at about 600 K/ps, with springs to keep hot anions from pairing. r²SCAN then aged each by keeping whichever of over 100 local disturbances lowered it, and r²SCAN+rVV10 relaxed it to zero stress. Plain r²SCAN then relaxed its atoms once more. Each site is a random O atom of a cell. The film only relaxes about the defect, and isn't melted or annealed with it, so an impurity that was there during growth may be bonded otherwise. Our plane-wave PAW DFT code relaxed each charge at fixed volume and spin, first in r²SCAN (500 eV) from distorted starts and from the neighbouring charges' structures, and then in HSE06 (450 eV) from the best of those, at the k-point (¼, ¼, ¼), with Γ too for the band edges. Spin–orbit coupling and zero-point motion are left out. Charged cells have Kumagai and Oba's correction, and vertical levels that of Gake et al., both in our own code, with the film's dielectric constants from perturbation theory in r²SCAN, at Γ in one to three of its cells.", "known_error": "In our tests, mostly on vacancies, H and main-group guests in oxides and nitrides, a site's thermodynamic level in HSE06 moved by 0.05 eV in VASP at the same structures (root mean square), by 0.2 in a cell four times as large, and by 0.2 with 60% more starts, which moved a mean of six sites by 0.1. Most hardly moved, and a few by 1 eV or more. Those starts moved HSE06's vertical levels by 0.4 eV, and formation energies in both HSE06 and r²SCAN by 0.2, apart from two sites in Si₃N₄. Where we compared them, HSE06's gaps of such cells lay from about 1.5 eV under measured ones (SiO₂ and AlN) to about 1 over (Nb₂O₅), so whether a level near an edge is in a real film's gap isn't settled.", "check_against_measurements": "In HSE06, eleven vertical levels in amorphous oxides were 0.9 eV from measured absorption, photoemission and detrapping energies (root mean square), which misses our bar of 0.6, though an absorption also has the attraction that these leave out. The error in a change was 1.2 eV, against 2.1 for predicting none. HSE06's thermodynamic levels in two silicate glasses failed against redox potentials in melts: under 80% of pairs were in order, and changes were worse than predicting none. A melt compensates each charge and these cells don't, and the errors follow the defect's charge, by about 1 eV for each unit.", "definitions": "A level is the Fermi level at which two relaxed charges are equal in energy, whatever barrier lies between them. A vertical level keeps the atoms of its first charge, and has no attraction between electron and hole. Each method's edges are its own highest filled and lowest empty levels of the same cell with nothing added. They can be tail states, and they and the film's own traps can lie on the miscoordinated atoms that a fast quench leaves. U is the level at which a charge gains an electron less that at which it loses one. It is given only at sites where every carrier is on or beside the defect, so its mean needn't be the difference of the mean levels. A carrier counts as spread if under about half of it lies in a sphere of 15 atoms' volume. So small a cell can't hold a shallow, hydrogen-like state. A state with no unpaired electron is spin-restricted. Each method has its own state of each charge, which is the lowest that it found, except that one with a spread carrier has to be 0.7 eV lower to count, and one with a carrier trapped elsewhere 0.5 eV. Charges that weren't tried can be lower, as the film itself can trap further carriers. A bond is any contact within 0.45 Å of the covalent radii's sum that no third atom bridges at over 80°. Formation energies have the Fermi level at the method's own valence edge, and exchange atoms with N₂ molecules and O₂ molecules. They leave out what the glass itself gained, where undoing the defect shows a gain.", "charges_tried": ["+1", "0", "−1"], "sites": 6, "levels": [{"charges": "+1/0", "above_valence_edge_in_hse06_ev": {"mean": 2.35, "standard_deviation": 0.4, "sites": 6}, "below_conduction_edge_in_hse06_ev": {"mean": 2.84, "standard_deviation": 0.37, "sites": 6}, "above_valence_edge_by_site_in_hse06_ev": [2.14, 2.61, 3.04, 2.06, 2.01, 2.26], "above_valence_edge_in_r2scan_ev": {"mean": 1.36, "standard_deviation": 0.36, "sites": 6}}, {"charges": "0/−1", "above_valence_edge_in_hse06_ev": {"mean": 2.14, "standard_deviation": 0.29, "sites": 6}, "below_conduction_edge_in_hse06_ev": {"mean": 3.06, "standard_deviation": 0.26, "sites": 6}, "above_valence_edge_by_site_in_hse06_ev": [2.33, 1.81, 2.59, 1.88, 2.16, 2.07], "above_valence_edge_in_r2scan_ev": {"mean": 1.4, "standard_deviation": 0.29, "sites": 6}}, {"charges": "+1/−1", "above_valence_edge_in_hse06_ev": {"mean": 2.25, "standard_deviation": 0.3, "sites": 6}, "below_conduction_edge_in_hse06_ev": {"mean": 2.95, "standard_deviation": 0.26, "sites": 6}, "above_valence_edge_by_site_in_hse06_ev": [2.23, 2.21, 2.82, 1.97, 2.09, 2.16], "above_valence_edge_in_r2scan_ev": {"mean": 1.38, "standard_deviation": 0.28, "sites": 6}}], "vertical_levels": [{"from_charge": "0", "to_charge": "+1", "above_valence_edge_in_hse06_ev": {"mean": 0.22, "standard_deviation": 0.3, "sites": 6}, "below_conduction_edge_in_hse06_ev": {"mean": 4.97, "standard_deviation": 0.22, "sites": 6}, "above_valence_edge_by_site_in_hse06_ev": [0.52, 0.06, 0.66, 0.05, 0.16, -0.11], "notes_on_hse06": ["At 1 of the 6 sites it lies within the valence band."]}, {"from_charge": "0", "to_charge": "−1", "above_valence_edge_in_hse06_ev": {"mean": 3.4, "standard_deviation": 0.37, "sites": 6}, "below_conduction_edge_in_hse06_ev": {"mean": 1.8, "standard_deviation": 0.32, "sites": 6}, "above_valence_edge_by_site_in_hse06_ev": [3.58, 3.09, 4.05, 3.04, 3.31, 3.3]}, {"from_charge": "−1", "to_charge": "0", "above_valence_edge_in_hse06_ev": {"mean": 0.95, "standard_deviation": 0.24, "sites": 6}, "below_conduction_edge_in_hse06_ev": {"mean": 4.24, "standard_deviation": 0.24, "sites": 6}, "above_valence_edge_by_site_in_hse06_ev": [1.16, 0.6, 1.23, 0.79, 1.08, 0.86]}], "u_by_charge_in_hse06_ev": {"0": {"mean": -0.22, "standard_deviation": 0.37, "sites": 6}}, "states_in_hse06": [{"charge": "+1", "sites_by_where_its_carriers_lie": {"on or beside the defect": 6}, "sites_where_it_is_the_lowest_of_the_charges_tried_somewhere_in_the_gap": 6, "sites_by_unpaired_electrons": {"0": 6}, "sites_with_a_new_bond_between_anions": {"N–O": 6}, "bonds_of_the_added_N": {"Y": {"mean_number": 4.0, "mean_length_angstrom": 2.38}, "O": {"mean_number": 1.0, "mean_length_angstrom": 1.5}}, "formation_energy_in_hse06_ev": {"mean": 3.23, "standard_deviation": 0.59, "sites": 6}, "formation_energy_in_r2scan_ev": {"mean": 4.17, "standard_deviation": 0.55, "sites": 6}}, {"charge": "0", "sites_by_where_its_carriers_lie": {"on or beside the defect": 6}, "sites_where_it_is_the_lowest_of_the_charges_tried_somewhere_in_the_gap": 2, "sites_by_unpaired_electrons": {"1": 6}, "sites_by_element_with_most_spin": {"N": 6}, "spin_on_the_added_N_where_the_state_has_unpaired_electrons": {"mean": 0.82, "standard_deviation": 0.02, "sites": 6}, "bonds_of_the_added_N": {"Y": {"mean_number": 4.2, "mean_length_angstrom": 2.38}}, "formation_energy_in_hse06_ev": {"mean": 5.59, "standard_deviation": 0.22, "sites": 6}, "formation_energy_in_r2scan_ev": {"mean": 5.53, "standard_deviation": 0.2, "sites": 6}}, {"charge": "−1", "sites_where_it_is_the_lowest_of_the_charges_tried_somewhere_in_the_gap": 6, "sites_by_unpaired_electrons": {"0": 6}, "bonds_of_the_added_N": {"Y": {"mean_number": 4.3, "mean_length_angstrom": 2.3}}, "formation_energy_in_hse06_ev": {"mean": 7.72, "standard_deviation": 0.25, "sites": 6}, "formation_energy_in_r2scan_ev": {"mean": 6.93, "standard_deviation": 0.24, "sites": 6}}], "film": {"cells": 6, "atoms_in_a_cell": {"O": 63, "Y": 42}, "atoms_of_all_its_cells_by_number_of_bonds_in_r2scan": {"O": {"3": 35, "4": 296, "5": 45, "6": 2}, "Y": {"5": 39, "6": 160, "7": 53}}, "density_in_r2scan_rvv10_g_per_cm3": 5.09, "static_dielectric_constant_in_r2scan": 17.94, "electronic_dielectric_constant_in_r2scan": 3.91, "gap_in_hse06_ev": 5.2, "gap_in_r2scan_ev": 4.19, "cells_found_to_trap_one_hole_stably_with_nothing_added_in_hse06": "6 of 6", "level_of_that_hole_above_valence_edge_in_hse06_ev": {"mean": 0.88, "standard_deviation": 0.12, "sites": 6}, "cells_found_to_trap_one_electron_stably_with_nothing_added_in_hse06": "6 of 6", "level_of_that_electron_above_valence_edge_in_hse06_ev": {"mean": 4.74, "standard_deviation": 0.13, "sites": 6}}, "run_times": ["a batch of r²SCAN relaxations in our DFT code, 94 runs (105 atoms): 16 to 1,111 s each on 16 vCPUs (AMD EPYC).", "a batch of r²SCAN single points in our DFT code, 6 runs (105 atoms): 10 to 14 s each on 16 vCPUs (AMD EPYC).", "a batch of HSE06 relaxations in our DFT code, 34 runs (2 to 105 atoms): 13 to 1,051 s each on 16 vCPUs (AMD EPYC, Intel Xeon).", "a batch of HSE06 single points in our DFT code, 12 runs (105 atoms): 34 to 1,043 s each on 16 vCPUs (AMD EPYC)."]}